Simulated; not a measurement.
{"material": "amorphous Dy₀.₉Si₀.₁O₁.₅₅ on 4H-SiC", "family": "amorphous insulators on GaN and silicon carbide", "design": {"channel": "4H-SiC", "host": "Dy", "guest": "Si", "share": 0.1, "nitrogen": 0}, "what": "one periodic stack of amorphous Dy₀.₉Si₀.₁O₁.₅₅ and 4H-SiC(0001), with two interfaces", "formula": "Dy32C120H24O68Si124", "method": "Quenched from the melt with the learned potential PET-MAD, and partly relaxed in r²SCAN (our DFT code) with the channel's inner planes held. The barriers use this stack's line-up, HSE06 edges for the channel, and dielectric-dependent PBE0 edges for the vibrating glass. The channel is two mirrored halves, whose backs are capped with hydrogen and face each other across a gap.", "check_against_measurements": {"summary": "Barriers for holes were compared with 18 photoemission values from three groups, mostly of simple oxides on GaN. A change of insulator within one group's values was 0.63 eV off, against 1.03 eV for predicting no change, but among the metal oxides alone it was hardly better than predicting no change. Barriers for electrons failed the same check (1.6 eV off, no better than no change), and oxynitrides, the interface's own dipole and the other properties are unchecked.", "properties": {"barrier for holes": {"bar": "missed, with an error in a change of 0.63 eV, where 0.5 was allowed and predicting no change gives 1.03", "least_change_taken_as_resolved": "0.65 eV"}}, "failed": {"barrier for electrons": "an error in a change of 1.63 eV, against a bar of 0.50 and 1.60 for predicting no change"}}, "known_limit": "Against 12 measured cases on GaN and SiC, ten of this method's conduction edges were within about 0.8 eV, as often high as low. MgO's was about 3 eV too low, and that of an oxide of Al and Ti 1.5 eV too high. So a change in the barrier for electrons between insulators was no better than predicting none. Where our DFT code holds a lanthanide's 4f shell in the core, it uses pslibrary's PAW files with an added f projector. That projector was set by agreement with VASP, so a repeat in VASP isn't wholly independent.", "caveats": ["The learned potential treated Dy as Y. DFT has Dy with its 4f shell in the core, so the edges leave out any 4f levels.", "By our own rule, a cell is partly crystallised if its cations' strongest Bragg peak is over half a perfect crystal's. Glassy ones have 0.15 to 0.4 of it, and some lie between.", "The hybrid's gaps of these glasses can miss those of real films by about 2 eV either way. Silica's is 9.9 eV against a measured 8.9 (Afanas'ev and Stesmans, 2000), and MgO's barriers on GaN are 2.3 eV for holes and 0.1 for electrons, against a measured 1.2 and 2.8 (Supardan and colleagues, 2019)."], "quench_ps": 13.8, "partly_crystallised": false, "strongest_bragg_peak_of_the_cations": 0.281, "barriers_ev": {"electrons": 0.139, "holes": 2.35}, "r2scan_gap_at_one_k_point_ev": 1.024, "largest_force_left_ev_angstrom": 0.059, "structure_from_learned_potential": {"lattice_angstrom": [[9.228, 5.328, 0.0], [-9.228, 5.328, 0.0], [0.0, 0.0, 44.786]], "sites_fractional": [["Si", 0.0042, 0.5006, 0.6125], ["Si", 0.1703, 0.8428, 0.6127], ["Si", 0.0018, 0.0055, 0.6134], ["Si", 0.1613, 0.33, 0.6122], ["Si", 0.3367, 0.6715, 0.6111], ["Si", 0.3348, 0.1773, 0.612], ["Si", 0.5023, 0.5105, 0.6124], ["Si", 0.6673, 0.8403, 0.6135], ["Si", 0.5024, 0.008, 0.613], ["Si", 0.6676, 0.3412, 0.6132], ["Si", 0.8366, 0.672, 0.6135], ["Si", 0.8315, 0.1733, 0.6126], ["C", 0.1683, 0.6727, 0.5988], ["C", 0.3358, 0.0076, 0.5988], ["C", 0.1659, 0.1685, 0.5975], ["C", 0.3307, 0.5006, 0.5982], ["C", 0.5023, 0.8402, 0.5982], ["C", 0.5027, 0.342, 0.5982], ["C", 0.6711, 0.6746, 0.5987], ["C", 0.8344, 0.0057, 0.5993], ["C", 0.6663, 0.1733, 0.5984], ["C", 0.837, 0.505, 0.5993], ["C", 0.0016, 0.8382, 0.5989], ["C", 0.9993, 0.3351, 0.5975], ["Si", 0.1666, 0.6678, 0.556], ["Si", 0.3337, 0.0012, 0.5561], ["Si", 0.1662, 0.1668, 0.5557], ["Si", 0.3326, 0.4995, 0.5559], ["Si", 0.5008, 0.8348, 0.5559], ["Si", 0.5006, 0.3348, 0.556], ["Si", 0.6677, 0.6682, 0.5562], ["Si", 0.8335, 0.0009, 0.5564], ["Si", 0.6664, 0.1678, 0.5561], ["Si", 0.8338, 0.5008, 0.5564], ["Si", 0.0001, 0.8341, 0.5562], ["Si", 0.9997, 0.3334, 0.5557], ["C", 0.1667, 0.5, 0.5417], ["C", 0.3333, 0.8333, 0.5417], ["C", 0.1667, 1.0, 0.5417], ["C", 0.3333, 0.3333, 0.5417], ["C", 0.5, 0.6667, 0.5417], ["C", 0.5, 0.1667, 0.5417], ["C", 0.6667, 0.5, 0.5417], ["C", 0.8333, 0.8333, 0.5417], ["C", 0.6667, 1.0, 0.5417], ["C", 0.8333, 0.3333, 0.5417], ["C", 0.0, 0.6667, 0.5417], ["C", 0.0, 0.1667, 0.5417], ["Si", 0.1667, 0.5, 0.4994], ["Si", 0.3333, 0.8333, 0.4994], ["Si", 0.1667, 1.0, 0.4994], ["Si", 0.3333, 0.3333, 0.4994], ["Si", 0.5, 0.6667, 0.4994], ["Si", 0.5, 0.1667, 0.4994], ["Si", 0.6667, 0.5, 0.4994], ["Si", 0.8333, 0.8333, 0.4994], ["Si", 0.6667, 1.0, 0.4994], ["Si", 0.8333, 0.3333, 0.4994], ["Si", 0.0, 0.6667, 0.4994], ["Si", 0.0, 0.1667, 0.4994], ["C", 0.1667, 0.6667, 0.4854], ["C", 0.3333, 0.0, 0.4854], ["C", 0.1667, 0.1667, 0.4854], ["C", 0.3333, 0.5, 0.4854], ["C", 0.5, 0.8333, 0.4854], ["C", 0.5, 0.3333, 0.4854], ["C", 0.6667, 0.6667, 0.4854], ["C", 0.8333, 0.0, 0.4854], ["C", 0.6667, 0.1667, 0.4854], ["C", 0.8333, 0.5, 0.4854], ["C", 0.0, 0.8333, 0.4854], ["C", 0.0, 0.3333, 0.4854], ["Si", 0.1667, 0.6667, 0.4432], ["Si", 0.3333, 0.0, 0.4432], ["Si", 0.1667, 0.1667, 0.4432], ["Si", 0.3333, 0.5, 0.4432], ["Si", 0.5, 0.8333, 0.4432], ["Si", 0.5, 0.3333, 0.4432], ["Si", 0.6667, 0.6667, 0.4432], ["Si", 0.8333, 0.0, 0.4432], ["Si", 0.6667, 0.1667, 0.4432], ["Si", 0.8333, 0.5, 0.4432], ["Si", 0.0, 0.8333, 0.4432], ["Si", 0.0, 0.3333, 0.4432], ["C", 1.0, 0.5, 0.4293], ["C", 0.1667, 0.8333, 0.4293], ["C", 0.0, 0.0, 0.4293], ["C", 0.1667, 0.3333, 0.4293], ["C", 0.3333, 0.6667, 0.4293], ["C", 0.3333, 0.1667, 0.4293], ["C", 0.5, 0.5, 0.4293], ["C", 0.6667, 0.8333, 0.4293], ["C", 0.5, 1.0, 0.4293], ["C", 0.6667, 0.3333, 0.4293], ["C", 0.8333, 0.6667, 0.4293], ["C", 0.8333, 0.1667, 0.4293], ["Si", 1.0, 0.5, 0.387], ["Si", 0.1667, 0.8333, 0.387], ["Si", 0.0, 0.0, 0.387], ["Si", 0.1667, 0.3333, 0.387], ["Si", 0.3333, 0.6667, 0.387], ["Si", 0.3333, 0.1667, 0.387], ["Si", 0.5, 0.5, 0.387], ["Si", 0.6667, 0.8333, 0.387], ["Si", 0.5, 1.0, 0.387], ["Si", 0.6667, 0.3333, 0.387], ["Si", 0.8333, 0.6667, 0.387], ["Si", 0.8333, 0.1667, 0.387], ["C", 0.1667, 0.6667, 0.3729], ["C", 0.3333, 0.0, 0.3729], ["C", 0.1667, 0.1667, 0.3729], ["C", 0.3333, 0.5, 0.3729], ["C", 0.5, 0.8333, 0.3729], ["C", 0.5, 0.3333, 0.3729], ["C", 0.6667, 0.6667, 0.3729], ["C", 0.8333, 0.0, 0.3729], ["C", 0.6667, 0.1667, 0.3729], ["C", 0.8333, 0.5, 0.3729], ["C", 0.0, 0.8333, 0.3729], ["C", 0.0, 0.3333, 0.3729], ["H", 0.1667, 0.6667, 0.349], ["H", 0.3333, 0.0, 0.349], ["H", 0.1667, 0.1667, 0.349], ["H", 0.3333, 0.5, 0.349], ["H", 0.5, 0.8333, 0.349], ["H", 0.5, 0.3333, 0.349], ["H", 0.6667, 0.6667, 0.349], ["H", 0.8333, 0.0, 0.349], ["H", 0.6667, 0.1667, 0.349], ["H", 0.8333, 0.5, 0.349], ["H", 0.0, 0.8333, 0.349], ["H", 0.0, 0.3333, 0.349], ["Si", 0.999, 0.502, 0.9994], ["Si", 0.1669, 0.8343, 0.9991], ["Si", 0.0046, 0.0001, 0.9988], ["Si", 0.1673, 0.3347, 0.9994], ["Si", 0.3312, 0.666, 0.999], ["Si", 0.3392, 0.1677, 0.9979], ["Si", 0.4993, 0.5006, 0.9996], ["Si", 0.6695, 0.8389, 0.9991], ["Si", 0.5004, 0.9997, 0.0009], ["Si", 0.6721, 0.332, 0.9993], ["Si", 0.8302, 0.6637, 0.9994], ["Si", 0.8363, 0.1678, 0.0043], ["C", 0.1669, 0.6683, 0.0137], ["C", 0.3336, 0.0006, 0.0138], ["C", 0.1708, 0.1683, 0.0129], ["C", 0.3326, 0.5004, 0.014], ["C", 0.4997, 0.8325, 0.0139], ["C", 0.5034, 0.3338, 0.0132], ["C", 0.6659, 0.669, 0.0136], ["C", 0.8381, 0.0011, 0.0141], ["C", 0.6678, 0.1653, 0.015], ["C", 0.8331, 0.4996, 0.0144], ["C", 0.9996, 0.8321, 0.0136], ["C", 0.002, 0.3359, 0.0144], ["Si", 0.1667, 0.6673, 0.0558], ["Si", 0.3329, 0.0001, 0.0559], ["Si", 0.168, 0.167, 0.0554], ["Si", 0.3333, 0.5002, 0.0559], ["Si", 0.4995, 0.8325, 0.0559], ["Si", 0.5005, 0.3334, 0.0555], ["Si", 0.6664, 0.667, 0.0557], ["Si", 0.8343, 0.9998, 0.0564], ["Si", 0.6668, 0.1667, 0.0569], ["Si", 0.8332, 0.5002, 0.056], ["Si", 0.0, 0.833, 0.0557], ["Si", 0.0005, 0.334, 0.0565], ["C", 0.1667, 0.5, 0.0702], ["C", 0.3333, 0.8333, 0.0702], ["C", 0.1667, 1.0, 0.0702], ["C", 0.3333, 0.3333, 0.0702], ["C", 0.5, 0.6667, 0.0702], ["C", 0.5, 0.1667, 0.0702], ["C", 0.6667, 0.5, 0.0702], ["C", 0.8333, 0.8333, 0.0702], ["C", 0.6667, 1.0, 0.0702], ["C", 0.8333, 0.3333, 0.0702], ["C", 0.0, 0.6667, 0.0702], ["C", 0.0, 0.1667, 0.0702], ["Si", 0.1667, 0.5, 0.1124], ["Si", 0.3333, 0.8333, 0.1124], ["Si", 0.1667, 1.0, 0.1124], ["Si", 0.3333, 0.3333, 0.1124], ["Si", 0.5, 0.6667, 0.1124], ["Si", 0.5, 0.1667, 0.1124], ["Si", 0.6667, 0.5, 0.1124], ["Si", 0.8333, 0.8333, 0.1124], ["Si", 0.6667, 1.0, 0.1124], ["Si", 0.8333, 0.3333, 0.1124], ["Si", 0.0, 0.6667, 0.1124], ["Si", 0.0, 0.1667, 0.1124], ["C", 0.1667, 0.6667, 0.1265], ["C", 0.3333, 0.0, 0.1265], ["C", 0.1667, 0.1667, 0.1265], ["C", 0.3333, 0.5, 0.1265], ["C", 0.5, 0.8333, 0.1265], ["C", 0.5, 0.3333, 0.1265], ["C", 0.6667, 0.6667, 0.1265], ["C", 0.8333, 0.0, 0.1265], ["C", 0.6667, 0.1667, 0.1265], ["C", 0.8333, 0.5, 0.1265], ["C", 0.0, 0.8333, 0.1265], ["C", 0.0, 0.3333, 0.1265], ["Si", 0.1667, 0.6667, 0.1687], ["Si", 0.3333, 0.0, 0.1687], ["Si", 0.1667, 0.1667, 0.1687], ["Si", 0.3333, 0.5, 0.1687], ["Si", 0.5, 0.8333, 0.1687], ["Si", 0.5, 0.3333, 0.1687], ["Si", 0.6667, 0.6667, 0.1687], ["Si", 0.8333, 0.0, 0.1687], ["Si", 0.6667, 0.1667, 0.1687], ["Si", 0.8333, 0.5, 0.1687], ["Si", 0.0, 0.8333, 0.1687], ["Si", 0.0, 0.3333, 0.1687], ["C", 1.0, 0.5, 0.1826], ["C", 0.1667, 0.8333, 0.1826], ["C", 0.0, 0.0, 0.1826], ["C", 0.1667, 0.3333, 0.1826], ["C", 0.3333, 0.6667, 0.1826], ["C", 0.3333, 0.1667, 0.1826], ["C", 0.5, 0.5, 0.1826], ["C", 0.6667, 0.8333, 0.1826], ["C", 0.5, 1.0, 0.1826], ["C", 0.6667, 0.3333, 0.1826], ["C", 0.8333, 0.6667, 0.1826], ["C", 0.8333, 0.1667, 0.1826], ["Si", 1.0, 0.5, 0.2249], ["Si", 0.1667, 0.8333, 0.2249], ["Si", 0.0, 0.0, 0.2249], ["Si", 0.1667, 0.3333, 0.2249], ["Si", 0.3333, 0.6667, 0.2249], ["Si", 0.3333, 0.1667, 0.2249], ["Si", 0.5, 0.5, 0.2249], ["Si", 0.6667, 0.8333, 0.2249], ["Si", 0.5, 1.0, 0.2249], ["Si", 0.6667, 0.3333, 0.2249], ["Si", 0.8333, 0.6667, 0.2249], ["Si", 0.8333, 0.1667, 0.2249], ["C", 0.1667, 0.6667, 0.239], ["C", 0.3333, 0.0, 0.239], ["C", 0.1667, 0.1667, 0.239], ["C", 0.3333, 0.5, 0.239], ["C", 0.5, 0.8333, 0.239], ["C", 0.5, 0.3333, 0.239], ["C", 0.6667, 0.6667, 0.239], ["C", 0.8333, 0.0, 0.239], ["C", 0.6667, 0.1667, 0.239], ["C", 0.8333, 0.5, 0.239], ["C", 0.0, 0.8333, 0.239], ["C", 0.0, 0.3333, 0.239], ["H", 0.1667, 0.6667, 0.2628], ["H", 0.3333, 0.0, 0.2628], ["H", 0.1667, 0.1667, 0.2628], ["H", 0.3333, 0.5, 0.2628], ["H", 0.5, 0.8333, 0.2628], ["H", 0.5, 0.3333, 0.2628], ["H", 0.6667, 0.6667, 0.2628], ["H", 0.8333, 0.0, 0.2628], ["H", 0.6667, 0.1667, 0.2628], ["H", 0.8333, 0.5, 0.2628], ["H", 0.0, 0.8333, 0.2628], ["H", 0.0, 0.3333, 0.2628], ["Si", 0.5534, 0.0814, 0.8095], ["O", 0.6622, 0.5607, 0.7141], ["O", 0.9259, 0.9157, 0.8383], ["Dy", 0.6969, 0.1025, 0.9335], ["Dy", 0.4724, 0.8385, 0.6803], ["Dy", 0.2037, 0.0317, 0.6818], ["Si", 0.0934, 0.9728, 0.829], ["O", 0.3319, 0.1928, 0.6482], ["O", 0.0983, 0.288, 0.9], ["O", 0.549, 0.7184, 0.7772], ["O", 0.2231, 0.6806, 0.85], ["O", 0.453, 0.9407, 0.7349], ["O", 0.1479, 0.7728, 0.9019], ["O", 0.9778, 0.4558, 0.8935], ["O", 0.6726, 0.3, 0.7269], ["O", 0.6341, 0.6045, 0.9087], ["Dy", 0.5022, 0.3773, 0.6796], ["Dy", 0.1355, 0.4413, 0.8611], ["O", 0.0005, 0.4988, 0.9639], ["O", 0.3264, 0.6606, 0.9625], ["O", 0.8581, 0.6804, 0.7835], ["Dy", 0.5141, 0.6913, 0.9334], ["O", 0.4941, 0.5004, 0.9634], ["Dy", 0.7417, 0.7873, 0.806], ["O", 0.3647, 0.9567, 0.8732], ["Dy", 0.433, 0.1899, 0.8622], ["Dy", 0.2257, 0.4897, 0.6786], ["O", 0.1204, 0.0074, 0.794], ["Dy", 0.7495, 0.762, 0.6843], ["O", 0.0187, 0.4955, 0.6492], ["Dy", 0.4647, 0.5441, 0.7403], ["O", 0.044, 0.3566, 0.7135], ["O", 0.0242, 0.2345, 0.8339], ["O", 0.2537, 0.5528, 0.7514], ["Dy", 0.7796, 0.3464, 0.8695], ["O", 0.9331, 0.4318, 0.8298], ["Dy", 0.4492, 0.1543, 0.7467], ["O", 0.9872, 0.6967, 0.723], ["O", 0.3221, 0.4682, 0.8291], ["Dy", 0.0157, 0.6391, 0.8091], ["O", 0.4128, 0.34, 0.7661], ["O", 0.3389, 0.5682, 0.8977], ["Dy", 0.5727, 0.9301, 0.8662], ["O", 0.5911, 0.7481, 0.8454], ["Dy", 0.6514, 0.941, 0.7464], ["Dy", 0.2436, 0.2674, 0.7999], ["Dy", 0.9477, 0.1416, 0.6821], ["O", 0.9477, 0.9531, 0.7066], ["O", 0.8356, 0.9625, 0.7746], ["Dy", 0.5752, 0.3926, 0.9313], ["O", 0.007, 0.0104, 0.6502], ["O", 0.6798, 0.3161, 0.9637], ["O", 0.5072, 0.0138, 0.65], ["O", 0.2117, 0.7343, 0.7877], ["Dy", 0.981, 0.8057, 0.9326], ["O", 0.1132, 0.8376, 0.8425], ["O", 0.3853, 0.2904, 0.9005], ["O", 0.7762, 0.0752, 0.8894], ["O", 0.6617, 0.8441, 0.6504], ["Dy", 0.3708, 0.6825, 0.8065], ["O", 0.6005, 0.2061, 0.9053], ["Si", 0.2101, 0.8062, 0.8678], ["O", 0.6582, 0.153, 0.8395], ["Dy", 0.9732, 0.0892, 0.8733], ["Dy", 0.1354, 0.4903, 0.9298], ["O", 0.6648, 0.3477, 0.65], ["O", 0.1697, 0.8418, 0.9622], ["O", 0.4401, 0.1382, 0.808], ["Si", 0.09, 0.413, 0.7479], ["Dy", 0.801, 0.5127, 0.7431], ["O", 0.6608, 0.1253, 0.7807], ["O", 0.1718, 0.8551, 0.6503], ["O", 0.4889, 0.9118, 0.8175], ["Dy", 0.0271, 0.6619, 0.6755], ["Dy", 0.2307, 0.7762, 0.7401], ["O", 0.2345, 0.6952, 0.6963], ["O", 0.3461, 0.6732, 0.6473], ["O", 0.0114, 0.9984, 0.9626], ["O", 0.0816, 0.2864, 0.7704], ["O", 0.5154, 0.8928, 0.9144], ["Dy", 0.1882, 0.1923, 0.9308], ["O", 0.5696, 0.7564, 0.7125], ["O", 0.847, 0.6761, 0.6509], ["O", 0.1381, 0.3102, 0.6487], ["Dy", 0.8933, 0.2496, 0.7992], ["O", 0.676, 0.8617, 0.9632], ["O", 0.2124, 0.9824, 0.7343], ["Dy", 0.3518, 0.9502, 0.9283], ["O", 0.4298, 0.1568, 0.6978], ["O", 0.3491, 0.1689, 0.961], ["Dy", 0.9948, 0.9048, 0.751], ["O", 0.9696, 0.4495, 0.7648], ["O", 0.1589, 0.3366, 0.9632], ["Dy", 0.6588, 0.1908, 0.6829], ["O", 0.824, 0.1815, 0.6491], ["O", 0.6168, 0.4109, 0.8582], ["O", 0.207, 0.1243, 0.8454], ["O", 0.5085, 0.5293, 0.6484], ["O", 0.5054, 0.0089, 0.9649], ["O", 0.3427, 0.4094, 0.7034], ["Dy", 0.4988, 0.5341, 0.8691], ["O", 0.8233, 0.6563, 0.9635], ["O", 0.7358, 0.0575, 0.7042], ["O", 0.0609, 0.9951, 0.9047]]}, "structure_after_r2scan": {"lattice_angstrom": [[9.228, 5.328, 0.0], [-9.228, 5.328, 0.0], [0.0, 0.0, 44.786]], "sites_fractional": [["Si", 0.0012, 0.4968, 0.6125], ["Si", 0.1676, 0.8364, 0.612], ["Si", 0.002, 0.002, 0.6127], ["Si", 0.1605, 0.3271, 0.6121], ["Si", 0.3341, 0.6638, 0.6119], ["Si", 0.3327, 0.1713, 0.6109], ["Si", 0.5032, 0.5059, 0.6125], ["Si", 0.6659, 0.8366, 0.6129], ["Si", 0.4997, 0.0015, 0.6122], ["Si", 0.666, 0.3355, 0.6127], ["Si", 0.834, 0.6682, 0.6125], ["Si", 0.8307, 0.1688, 0.6121], ["C", 0.1672, 0.6677, 0.5989], ["C", 0.3335, 0.0023, 0.5984], ["C", 0.1651, 0.1658, 0.5971], ["C", 0.3314, 0.4966, 0.5984], ["C", 0.4991, 0.8339, 0.5983], ["C", 0.5015, 0.3375, 0.5981], ["C", 0.6691, 0.6711, 0.5984], ["C", 0.8339, 0.0021, 0.599], ["C", 0.6649, 0.1683, 0.5981], ["C", 0.8347, 0.501, 0.599], ["C", 0.0003, 0.8343, 0.5984], ["C", 0.998, 0.3323, 0.5975], ["Si", 0.1666, 0.6668, 0.5562], ["Si", 0.3333, 0.0001, 0.5559], ["Si", 0.166, 0.1664, 0.5555], ["Si", 0.3329, 0.4988, 0.5561], ["Si", 0.4999, 0.8334, 0.556], ["Si", 0.5003, 0.3343, 0.5559], ["Si", 0.6672, 0.6676, 0.556], ["Si", 0.8335, 0.0003, 0.5563], ["Si", 0.6663, 0.167, 0.5559], ["Si", 0.8335, 0.4999, 0.5562], ["Si", 0.9999, 0.8335, 0.556], ["Si", 0.9994, 0.333, 0.5557], ["C", 0.1667, 0.5, 0.5417], ["C", 0.3333, 0.8333, 0.5417], ["C", 0.1667, 1.0, 0.5417], ["C", 0.3333, 0.3333, 0.5417], ["C", 0.5, 0.6667, 0.5417], ["C", 0.5, 0.1667, 0.5417], ["C", 0.6667, 0.5, 0.5417], ["C", 0.8333, 0.8333, 0.5417], ["C", 0.6667, 1.0, 0.5417], ["C", 0.8333, 0.3333, 0.5417], ["C", 0.0, 0.6667, 0.5417], ["C", 0.0, 0.1667, 0.5417], ["Si", 0.1667, 0.5, 0.4994], ["Si", 0.3333, 0.8333, 0.4994], ["Si", 0.1667, 1.0, 0.4994], ["Si", 0.3333, 0.3333, 0.4994], ["Si", 0.5, 0.6667, 0.4994], ["Si", 0.5, 0.1667, 0.4994], ["Si", 0.6667, 0.5, 0.4994], ["Si", 0.8333, 0.8333, 0.4994], ["Si", 0.6667, 1.0, 0.4994], ["Si", 0.8333, 0.3333, 0.4994], ["Si", 0.0, 0.6667, 0.4994], ["Si", 0.0, 0.1667, 0.4994], ["C", 0.1667, 0.6667, 0.4854], ["C", 0.3333, 0.0, 0.4854], ["C", 0.1667, 0.1667, 0.4854], ["C", 0.3333, 0.5, 0.4854], ["C", 0.5, 0.8333, 0.4854], ["C", 0.5, 0.3333, 0.4854], ["C", 0.6667, 0.6667, 0.4854], ["C", 0.8333, 0.0, 0.4854], ["C", 0.6667, 0.1667, 0.4854], ["C", 0.8333, 0.5, 0.4854], ["C", 0.0, 0.8333, 0.4854], ["C", 0.0, 0.3333, 0.4854], ["Si", 0.1667, 0.6667, 0.4432], ["Si", 0.3333, 0.0, 0.4432], ["Si", 0.1667, 0.1667, 0.4432], ["Si", 0.3333, 0.5, 0.4432], ["Si", 0.5, 0.8333, 0.4432], ["Si", 0.5, 0.3333, 0.4432], ["Si", 0.6667, 0.6667, 0.4432], ["Si", 0.8333, 0.0, 0.4432], ["Si", 0.6667, 0.1667, 0.4432], ["Si", 0.8333, 0.5, 0.4432], ["Si", 0.0, 0.8333, 0.4432], ["Si", 0.0, 0.3333, 0.4432], ["C", 1.0, 0.5, 0.4293], ["C", 0.1667, 0.8333, 0.4293], ["C", 0.0, 0.0, 0.4293], ["C", 0.1667, 0.3333, 0.4293], ["C", 0.3333, 0.6667, 0.4293], ["C", 0.3333, 0.1667, 0.4293], ["C", 0.5, 0.5, 0.4293], ["C", 0.6667, 0.8333, 0.4293], ["C", 0.5, 1.0, 0.4293], ["C", 0.6667, 0.3333, 0.4293], ["C", 0.8333, 0.6667, 0.4293], ["C", 0.8333, 0.1667, 0.4293], ["Si", 1.0, 0.5, 0.387], ["Si", 0.1667, 0.8333, 0.387], ["Si", 0.0, 0.0, 0.387], ["Si", 0.1667, 0.3333, 0.387], ["Si", 0.3333, 0.6667, 0.387], ["Si", 0.3333, 0.1667, 0.387], ["Si", 0.5, 0.5, 0.387], ["Si", 0.6667, 0.8333, 0.387], ["Si", 0.5, 1.0, 0.387], ["Si", 0.6667, 0.3333, 0.387], ["Si", 0.8333, 0.6667, 0.387], ["Si", 0.8333, 0.1667, 0.387], ["C", 0.1667, 0.6667, 0.3729], ["C", 0.3333, 0.0, 0.3729], ["C", 0.1667, 0.1667, 0.3729], ["C", 0.3333, 0.5, 0.3729], ["C", 0.5, 0.8333, 0.3729], ["C", 0.5, 0.3333, 0.3729], ["C", 0.6667, 0.6667, 0.3729], ["C", 0.8333, 0.0, 0.3729], ["C", 0.6667, 0.1667, 0.3729], ["C", 0.8333, 0.5, 0.3729], ["C", 0.0, 0.8333, 0.3729], ["C", 0.0, 0.3333, 0.3729], ["H", 0.1667, 0.6667, 0.349], ["H", 0.3333, 0.0, 0.349], ["H", 0.1667, 0.1667, 0.349], ["H", 0.3333, 0.5, 0.349], ["H", 0.5, 0.8333, 0.349], ["H", 0.5, 0.3333, 0.349], ["H", 0.6667, 0.6667, 0.349], ["H", 0.8333, 0.0, 0.349], ["H", 0.6667, 0.1667, 0.349], ["H", 0.8333, 0.5, 0.349], ["H", 0.0, 0.8333, 0.349], ["H", 0.0, 0.3333, 0.349], ["Si", 0.9983, 0.5036, 0.9988], ["Si", 0.1678, 0.833, 0.9994], ["Si", 0.0041, 0.9968, 0.9983], ["Si", 0.1653, 0.3312, 0.9986], ["Si", 0.3294, 0.6628, 0.9983], ["Si", 0.3392, 0.1676, 0.998], ["Si", 0.4978, 0.4963, 0.9999], ["Si", 0.6658, 0.8353, 0.9983], ["Si", 0.4981, 0.9962, 0.0001], ["Si", 0.6723, 0.3322, 0.9993], ["Si", 0.8277, 0.6621, 0.9994], ["Si", 0.8353, 0.1671, 0.0088], ["C", 0.1669, 0.6668, 0.0135], ["C", 0.334, 0.0002, 0.0134], ["C", 0.1691, 0.166, 0.0124], ["C", 0.3307, 0.4973, 0.0133], ["C", 0.4981, 0.8303, 0.0133], ["C", 0.5035, 0.3322, 0.0135], ["C", 0.6639, 0.6676, 0.0133], ["C", 0.8363, 0.999, 0.0131], ["C", 0.6658, 0.163, 0.0146], ["C", 0.8329, 0.4992, 0.0142], ["C", 0.9991, 0.8303, 0.0134], ["C", 0.0013, 0.3358, 0.0138], ["Si", 0.1667, 0.6671, 0.0556], ["Si", 0.3329, 0.9997, 0.0557], ["Si", 0.168, 0.1666, 0.0552], ["Si", 0.3329, 0.4995, 0.0556], ["Si", 0.4987, 0.8316, 0.0556], ["Si", 0.5006, 0.3334, 0.0557], ["Si", 0.6655, 0.6666, 0.0556], ["Si", 0.8338, 0.9989, 0.0567], ["Si", 0.6658, 0.1661, 0.0572], ["Si", 0.8332, 0.5005, 0.0559], ["Si", 0.0003, 0.8326, 0.0556], ["Si", 0.001, 0.3348, 0.0569], ["C", 0.1667, 0.5, 0.0702], ["C", 0.3333, 0.8333, 0.0702], ["C", 0.1667, 1.0, 0.0702], ["C", 0.3333, 0.3333, 0.0702], ["C", 0.5, 0.6667, 0.0702], ["C", 0.5, 0.1667, 0.0702], ["C", 0.6667, 0.5, 0.0702], ["C", 0.8333, 0.8333, 0.0702], ["C", 0.6667, 1.0, 0.0702], ["C", 0.8333, 0.3333, 0.0702], ["C", 0.0, 0.6667, 0.0702], ["C", 0.0, 0.1667, 0.0702], ["Si", 0.1667, 0.5, 0.1124], ["Si", 0.3333, 0.8333, 0.1124], ["Si", 0.1667, 1.0, 0.1124], ["Si", 0.3333, 0.3333, 0.1124], ["Si", 0.5, 0.6667, 0.1124], ["Si", 0.5, 0.1667, 0.1124], ["Si", 0.6667, 0.5, 0.1124], ["Si", 0.8333, 0.8333, 0.1124], ["Si", 0.6667, 1.0, 0.1124], ["Si", 0.8333, 0.3333, 0.1124], ["Si", 0.0, 0.6667, 0.1124], ["Si", 0.0, 0.1667, 0.1124], ["C", 0.1667, 0.6667, 0.1265], ["C", 0.3333, 0.0, 0.1265], ["C", 0.1667, 0.1667, 0.1265], ["C", 0.3333, 0.5, 0.1265], ["C", 0.5, 0.8333, 0.1265], ["C", 0.5, 0.3333, 0.1265], ["C", 0.6667, 0.6667, 0.1265], ["C", 0.8333, 0.0, 0.1265], ["C", 0.6667, 0.1667, 0.1265], ["C", 0.8333, 0.5, 0.1265], ["C", 0.0, 0.8333, 0.1265], ["C", 0.0, 0.3333, 0.1265], ["Si", 0.1667, 0.6667, 0.1687], ["Si", 0.3333, 0.0, 0.1687], ["Si", 0.1667, 0.1667, 0.1687], ["Si", 0.3333, 0.5, 0.1687], ["Si", 0.5, 0.8333, 0.1687], ["Si", 0.5, 0.3333, 0.1687], ["Si", 0.6667, 0.6667, 0.1687], ["Si", 0.8333, 0.0, 0.1687], ["Si", 0.6667, 0.1667, 0.1687], ["Si", 0.8333, 0.5, 0.1687], ["Si", 0.0, 0.8333, 0.1687], ["Si", 0.0, 0.3333, 0.1687], ["C", 1.0, 0.5, 0.1826], ["C", 0.1667, 0.8333, 0.1826], ["C", 0.0, 0.0, 0.1826], ["C", 0.1667, 0.3333, 0.1826], ["C", 0.3333, 0.6667, 0.1826], ["C", 0.3333, 0.1667, 0.1826], ["C", 0.5, 0.5, 0.1826], ["C", 0.6667, 0.8333, 0.1826], ["C", 0.5, 1.0, 0.1826], ["C", 0.6667, 0.3333, 0.1826], ["C", 0.8333, 0.6667, 0.1826], ["C", 0.8333, 0.1667, 0.1826], ["Si", 1.0, 0.5, 0.2249], ["Si", 0.1667, 0.8333, 0.2249], ["Si", 0.0, 0.0, 0.2249], ["Si", 0.1667, 0.3333, 0.2249], ["Si", 0.3333, 0.6667, 0.2249], ["Si", 0.3333, 0.1667, 0.2249], ["Si", 0.5, 0.5, 0.2249], ["Si", 0.6667, 0.8333, 0.2249], ["Si", 0.5, 1.0, 0.2249], ["Si", 0.6667, 0.3333, 0.2249], ["Si", 0.8333, 0.6667, 0.2249], ["Si", 0.8333, 0.1667, 0.2249], ["C", 0.1667, 0.6667, 0.239], ["C", 0.3333, 0.0, 0.239], ["C", 0.1667, 0.1667, 0.239], ["C", 0.3333, 0.5, 0.239], ["C", 0.5, 0.8333, 0.239], ["C", 0.5, 0.3333, 0.239], ["C", 0.6667, 0.6667, 0.239], ["C", 0.8333, 0.0, 0.239], ["C", 0.6667, 0.1667, 0.239], ["C", 0.8333, 0.5, 0.239], ["C", 0.0, 0.8333, 0.239], ["C", 0.0, 0.3333, 0.239], ["H", 0.1667, 0.6667, 0.2628], ["H", 0.3333, 0.0, 0.2628], ["H", 0.1667, 0.1667, 0.2628], ["H", 0.3333, 0.5, 0.2628], ["H", 0.5, 0.8333, 0.2628], ["H", 0.5, 0.3333, 0.2628], ["H", 0.6667, 0.6667, 0.2628], ["H", 0.8333, 0.0, 0.2628], ["H", 0.6667, 0.1667, 0.2628], ["H", 0.8333, 0.5, 0.2628], ["H", 0.0, 0.8333, 0.2628], ["H", 0.0, 0.3333, 0.2628], ["Si", 0.5405, 0.0464, 0.8095], ["O", 0.636, 0.5243, 0.7149], ["O", 0.9084, 0.8693, 0.8377], ["Dy", 0.6876, 0.052, 0.9319], ["Dy", 0.4515, 0.8258, 0.6807], ["Dy", 0.1973, 0.0184, 0.6798], ["Si", 0.0752, 0.923, 0.8283], ["O", 0.3292, 0.1805, 0.6472], ["O", 0.0796, 0.2496, 0.8986], ["O", 0.5268, 0.6752, 0.7761], ["O", 0.2113, 0.6381, 0.8508], ["O", 0.4293, 0.904, 0.7365], ["O", 0.1394, 0.7303, 0.9028], ["O", 0.9594, 0.4169, 0.8932], ["O", 0.6561, 0.268, 0.7259], ["O", 0.618, 0.5694, 0.9083], ["Dy", 0.4881, 0.3501, 0.6788], ["Dy", 0.113, 0.3944, 0.8604], ["O", 0.0011, 0.5049, 0.9631], ["O", 0.3234, 0.6543, 0.9616], ["O", 0.8378, 0.6371, 0.7842], ["Dy", 0.5057, 0.6624, 0.9335], ["O", 0.4897, 0.4865, 0.9636], ["Dy", 0.7245, 0.7453, 0.8051], ["O", 0.3487, 0.9157, 0.8723], ["Dy", 0.4133, 0.15, 0.8628], ["Dy", 0.2032, 0.4691, 0.6812], ["O", 0.1014, 0.9535, 0.793], ["Dy", 0.7037, 0.7151, 0.6819], ["O", 0.0106, 0.4919, 0.6494], ["Dy", 0.4337, 0.4989, 0.7394], ["O", 0.0041, 0.301, 0.7124], ["O", 0.0096, 0.1878, 0.8331], ["O", 0.2185, 0.5096, 0.7417], ["Dy", 0.7598, 0.305, 0.8694], ["O", 0.92, 0.3865, 0.83], ["Dy", 0.4334, 0.1173, 0.7445], ["O", 0.9655, 0.6574, 0.7253], ["O", 0.3036, 0.4213, 0.8293], ["Dy", 0.9973, 0.5913, 0.8086], ["O", 0.3895, 0.2969, 0.7649], ["O", 0.3276, 0.5347, 0.8991], ["Dy", 0.5577, 0.891, 0.865], ["O", 0.5645, 0.7044, 0.8436], ["Dy", 0.6263, 0.896, 0.7454], ["Dy", 0.2242, 0.2219, 0.7999], ["Dy", 0.9161, 0.0972, 0.6815], ["O", 0.9013, 0.8996, 0.7058], ["O", 0.8136, 0.9219, 0.7742], ["Dy", 0.554, 0.3601, 0.9327], ["O", 0.0111, 0.006, 0.6496], ["O", 0.6802, 0.3135, 0.9638], ["O", 0.501, 0.0018, 0.6489], ["O", 0.1922, 0.6694, 0.7875], ["Dy", 0.986, 0.7843, 0.934], ["O", 0.0944, 0.788, 0.8426], ["O", 0.371, 0.264, 0.8991], ["O", 0.7634, 0.0241, 0.8883], ["O", 0.661, 0.8405, 0.6498], ["Dy", 0.3624, 0.6437, 0.8094], ["O", 0.5754, 0.1544, 0.9043], ["Si", 0.1957, 0.7628, 0.8682], ["O", 0.6562, 0.112, 0.8383], ["Dy", 0.9661, 0.0463, 0.8729], ["Dy", 0.126, 0.4782, 0.9289], ["O", 0.6605, 0.3357, 0.6496], ["O", 0.1737, 0.8401, 0.9623], ["O", 0.4321, 0.1096, 0.8103], ["Si", 0.0588, 0.3665, 0.7461], ["Dy", 0.7749, 0.4762, 0.7445], ["O", 0.6415, 0.087, 0.7797], ["O", 0.1653, 0.8427, 0.6497], ["O", 0.4693, 0.8756, 0.8169], ["Dy", 0.0091, 0.6525, 0.6757], ["Dy", 0.2086, 0.7369, 0.7406], ["O", 0.2152, 0.6837, 0.6951], ["O", 0.3393, 0.653, 0.6483], ["O", 0.0073, 0.989, 0.962], ["O", 0.069, 0.2531, 0.7699], ["O", 0.5038, 0.8583, 0.9135], ["Dy", 0.1774, 0.1722, 0.9313], ["O", 0.5257, 0.7103, 0.7109], ["O", 0.8405, 0.6705, 0.6497], ["O", 0.1373, 0.3075, 0.6481], ["Dy", 0.8741, 0.2033, 0.799], ["O", 0.6712, 0.8578, 0.9619], ["O", 0.1902, 0.9499, 0.731], ["Dy", 0.3494, 0.9253, 0.9271], ["O", 0.4219, 0.1244, 0.696], ["O", 0.3516, 0.1729, 0.961], ["Dy", 0.9717, 0.8611, 0.7485], ["O", 0.9418, 0.4018, 0.7643], ["O", 0.148, 0.3258, 0.9621], ["Dy", 0.6543, 0.1743, 0.6813], ["O", 0.8206, 0.171, 0.6488], ["O", 0.6006, 0.3693, 0.8576], ["O", 0.1876, 0.0753, 0.8445], ["O", 0.5212, 0.5227, 0.6491], ["O", 0.5041, 0.0019, 0.9637], ["O", 0.317, 0.365, 0.7013], ["Dy", 0.4792, 0.4908, 0.8699], ["O", 0.8157, 0.6545, 0.9636], ["O", 0.6959, 0.0105, 0.702], ["O", 0.0709, 0.97, 0.9048]]}, "definitions": "The barrier for holes is the channel's valence edge less the insulator's, and that for electrons is the insulator's conduction edge less the channel's. By our own rule, the glass's valence edge passes over one filled level for every 20 anions, which in oxides usually puts it 0.2 to 0.7 eV under the highest, and with nitrogen can put it further. Its conduction edge passes over up to as many empty levels that are spread over fewer than ten atoms.", "run_times": ["r²SCAN and HSE06 on the channel's crystal in our DFT code (8 atoms): 8 s on 16 vCPUs (Intel Xeon).", "melt, quench and vibrations of the glass with PET-MAD, 6 runs (102 atoms): 1,871 to 2,344 s each on 4 vCPUs (AMD EPYC, Intel Xeon).", "r²SCAN relaxation of the glass in our DFT code, 6 runs (102 atoms): 235 to 372 s each on 16 vCPUs (AMD EPYC, Intel Xeon).", "levels of the glass in our DFT code, once with HSE06 and twice with dielectric-dependent PBE0, 6 runs (102 atoms): 291 to 630 s each on 16 vCPUs (AMD EPYC, Intel Xeon).", "melt and quench of the insulator on the channel with PET-MAD, 10 runs (272 atoms): 1,136 to 2,006 s each on 16 vCPUs (AMD EPYC).", "r²SCAN relaxation of the stack in our DFT code, 10 runs (368 atoms): 207 to 500 s each on 16 vCPUs (Intel Xeon)."]}